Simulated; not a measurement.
{"formula": "Ba2AgGe3", "space_group": "Fmmm", "property": "plasma frequency and Fermi velocity", "method": {"name": "r²SCAN", "program": "The DFT code and BoltzTraP2 26.3.1", "known_error": "In our tests on 28 metals, its plasma frequencies missed the measured ones by 13% in the median and were mostly too high, most of all in the magnets Fe and FeSn, at 1.7 and 2.6 times the measured."}, "notes": ["BoltzTraP2 interpolated the bands from 760 irreducible k-points. The sums over the Fermi surface are at 300 K, without spin–orbit coupling. The plasma frequency is Drude's, unscreened. All electrons are taken to have one mean free path λ, which isn't calculated. Correlations that make electrons heavier are left out."], "caution": "Some of these results are doubtful; see the notes after them.", "structure": {"cell": {"a": 8.881, "b": 9.915, "c": 15.324}, "sites": [["Ba", "8f", 0.25, 0.25, 0.25], ["Ba", "8h", 0, 0.2458, 0], ["Ag", "8i", 0, 0, 0.3336], ["Ge", "8i", 0, 0, 0.1625], ["Ge", "16n", 0.2457, 0, 0.0815]], "relaxed_in": "r²SCAN", "starting_structure": "a calculated one, made by putting other elements into a structure from the Materials Project or the Crystallography Open Database and relaxing it with the learned potential PET-OMat"}, "values": {"plasma_frequency_eV": 1.05, "rms_fermi_velocity_1e5_m_per_s": 2.65, "resistivity_times_mean_free_path_1e-16_ohm_m2": 133, "lowest_plasma_frequency_eV": 0.79, "highest_plasma_frequency_eV": 1.41, "resistivity_times_mean_free_path_along_best_axis_1e-16_ohm_m2": 82.2, "resistivity_times_mean_free_path_along_worst_axis_1e-16_ohm_m2": 210}, "ground_state": {"method": "r²SCAN", "program": "dft", "energy_above_hull_meV_per_atom": 0, "magnetic_order": "none"}, "notes_on_the_results": {"notes": ["The plasma frequency is 1.41 eV along a, 0.84 along b and 0.79 along c, with a root mean square of 1.05. On their own k-mesh, these sums have 0.17 states per eV and atom at the Fermi level.", "The resistivity times λ is 82.2 × 10⁻¹⁶ Ω m² along a, 177 along c and 210 along b, with a harmonic mean of 133.", "In this method it has few carriers, whose number rests on a slight overlap of the bands, so these figures are only rough."]}, "run_times": {"this_property": ["r²SCAN single point with band energies, 7 runs (12 atoms, 147 k-points): from 8 s (bands at 50 k-points) to 51 s (bands at 760 k-points) on 16 vCPUs (AMD EPYC), summing to 4.0 min.", "BoltzTraP2, band interpolation and Boltzmann transport, 4 runs (12 atoms, 7 bands): from 3 s (296 irreducible k-points) to 6 s (760 irreducible k-points) on 4 vCPUs (AMD EPYC), summing to 17 s.", "Together these used 65 vCPU-minutes."]}}